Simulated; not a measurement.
{"formula": "La2InSb", "space_group": "Cmcm", "property": "orbital make-up of the electronic states", "method": {"name": "r²SCAN+rVV10, with Löwdin's projections of the states", "program": "our DFT code", "known_error": "In our tests on 61 crystals, our DFT code and VASP agreed within 0.05 eV on a centre and 1 point on a share nine times in ten, but another choice of orbitals often changes a share by 10 to 60% of itself, and typically moves a centre by 0.1 eV, or by 0.3 for an early metal's d and 0.7 for a metal's p."}, "notes": ["Our DFT code projects the states on free atoms' orbitals, made orthogonal by Löwdin's method, and our own script averages over energy, so counts and shares are approximate.", "A shell's centre is the mean energy of the middle 80% of its filled states, over all its element's atoms, and its marks are the means around their 10% and 90% points. Its count includes its share of the bonds, so a formally empty shell has one too.", "Energies are from the Fermi level, and states are counted down to −12 eV, or −17 for La 5d, In 5s, In 5p, Sb 5s and Sb 5p. A shell may have gaps between its marks, so its centre is a mean and needn't be a level. Weight in a distant band can pull a mark far out, and the centre too.", "Densities of states are of both spins, and are converged to about 5%, except beside narrow peaks and in dips. Those at the Fermi level are averaged over about 0.1 eV, so beside a steep edge they take in its tail.", "The rest of the states lies in shells that aren't named, such as most elements' outer s, or in no orbital, as between the atoms. Most metals' empty p shells aren't projected on, so their neighbours' counts and shares take in part of that weight.", "The d shell of La is wide enough to take in part of the neighbours' states, so its weight in the filled states and at the Fermi level can be too high.", "The f shell of La is empty in the free atom, so its count is mixed in from other states, and its weight in the filled states and at the Fermi level depends much on the projection.", "These states are calculated without spin–orbit coupling, which would split In 5p and Sb 5p."], "values": {"filled_shells": {"La 5d": {"electrons_per_atom": 2.0, "centre_eV": null, "lower_mark_eV": null, "upper_mark_eV": -0.3}, "La 4f": {"electrons_per_atom": 0.1, "centre_eV": -1.33, "lower_mark_eV": -3.7, "upper_mark_eV": -0.3}, "In 5s": {"electrons_per_atom": 1.1, "centre_eV": -5.13, "lower_mark_eV": -6.6, "upper_mark_eV": -2.9}, "In 5p": {"electrons_per_atom": 2.3, "centre_eV": -1.21, "lower_mark_eV": -4.3, "upper_mark_eV": -0.3}, "Sb 5s": {"electrons_per_atom": 1.5, "centre_eV": -8.87, "lower_mark_eV": -9.1, "upper_mark_eV": -8.6}, "Sb 5p": {"electrons_per_atom": 3.7, "centre_eV": -2.08, "lower_mark_eV": -3.0, "upper_mark_eV": -1.3}}, "states_at_the_fermi_level_per_eV_per_atom": 0.45, "mean_states_per_eV_per_atom_in_ranges_from_the_fermi_level": {"−1.5 to 0 eV": 0.72, "−0.3 to 0 eV": 0.51, "0 to 0.3 eV": 0.64, "0 to 1.5 eV": 0.73}, "shares_at_the_fermi_level_percent": {"La 5d": 73, "In 5p": 15, "La 4f": 5, "Sb 5p": 3, "the rest": 3}, "states_at_the_fermi_level_per_eV_per_atom_of_its_element": {"La 5d": 0.66, "La 4f": 0.04, "In 5s": 0.005, "In 5p": 0.27, "Sb 5s": 0.001, "Sb 5p": 0.057}}, "structure": {"cell": {"a": 4.719, "b": 25.408, "c": 4.568}, "sites": [["La", "4c", 0, 0.0636, 0.25], ["La", "4c", 0, 0.3153, 0.25], ["In", "4c", 0, 0.4623, 0.25], ["Sb", "4c", 0, 0.1885, 0.25]], "relaxed_in": "r²SCAN+rVV10", "starting_structure": "a calculated one from the Alexandria database"}, "ground_state": {"method": "r²SCAN+rVV10", "program": "our DFT code", "energy_above_hull_meV_per_atom": 37, "magnetic_order": "none"}, "notes_on_the_results": {"notes": ["Part of La 5d lies far down, among the s bands, which pull its lower mark down to −6.0 eV, and can pull its centre too, which comes out at −1.82 eV, so neither is given as a value.", "Within 1.5 eV of the Fermi level the density of states, per eV and atom and averaged over about 0.1 eV, is highest (1.29) at the upper end of that range. Within 1.5 eV of the Fermi level it is lowest (0.42) at +0.65 eV."]}, "run_times": {"this_property": ["Our DFT code, r²SCAN+rVV10 single point with density of states (8 atoms, 8×8×8 k-mesh, 2,940-point k-mesh for the density of states): 62 s on 16 vCPUs (AMD EPYC)."]}}